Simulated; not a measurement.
{"formula": "MgCd2Te3", "space_group": "Cc", "property": "point defect", "of": {"defect": "N on Te's site", "site": ["Te", "4a", 0.3784, 0.4189, 0.1291]}, "method": {"name": "HSE06 supercell at one k-point, with the atoms held where r²SCAN+rVV10 left them after a search in PBEsol, and corrected for its size", "program": "VASP 6.6.1, with our DFT code for the band gap and the permittivities, and pydefect 0.10.1 for the correction", "known_error": "Only two deep acceptors' levels were checked, which were 0.06 and 0.13 eV deeper than measured."}, "notes": ["Only the nearest neighbours are listed, so longer bonds may be left out.", "The remaining notes are on the crystal's structure and ground state.", "The gap in r²SCAN+rVV10 is typically 20 to 30% too narrow, by our tests.", "With spin–orbit coupling a gap in r²SCAN+rVV10 is usually too narrow, so it needn't be nearer the real one than the gap without."], "values": {"host_band_gap_eV": 2.15, "stable_charges": [1, -1], "further_charges_may_be_stable": true, "transition_levels": [{"charges": "+1/-1", "above_valence_band_eV": 0.13, "below_conduction_band_eV": 2.02}]}, "structure": {"cell": {"a": 7.946, "b": 13.766, "c": 7.953, "beta": 109.47}, "sites": [["Mg", "4a", 0, 0.0829, 0], ["Cd", "4a", 0.0007, 0.2493, 0.5018], ["Cd", "4a", 0.0013, 0.4166, 0.0012], ["Te", "4a", 0.3715, 0.0836, 0.1244], ["Te", "4a", 0.3776, 0.2522, 0.6251], ["Te", "4a", 0.3784, 0.4189, 0.1291]], "relaxed_in": "r²SCAN+rVV10", "starting_structure": "a calculated one from the Alexandria database"}, "ground_state": {"method": "r²SCAN+rVV10", "program": "our DFT code", "energy_above_hull_meV_per_atom": 2, "magnetic_order": "none"}, "notes_on_the_results": {"notes": ["Charges from +1 to −1 were calculated, in a supercell of 48 atoms whose images lie 12.1 Å apart. There, at one mean-value k-point, away from Γ, VASP relaxed twelve defect structures with PBEsol, and then, with r²SCAN+rVV10, the best at each charge that the defect held. A relaxation stops, often at its first step in the second functional, once it is predicted to gain under 4 meV more in the first or 8 meV in the second, and that gain is counted. One that runs out of steps may have up to 50 meV left. The size correction (after Kumagai and Oba) uses a static permittivity of 9.1 to 9.2 by axis. Of three sites it is on the one that is lowest at a charge of −1, by 0.36 and 0.39 eV in PBEsol. Its other charges were started only there, and on another site its levels may differ.", "VASP then ran HSE06 on four of the defect's structures and on the perfect cell, with the atoms held. Those are the states that were stable in r²SCAN or might become so, and the hybrid hasn't tested any other charge. The valence-band top is the perfect cell's highest level, moved by r²SCAN's step from its k-point to the true top, and the gap of 2.1 eV is HSE06's by our DFT code. These values leave out spin–orbit coupling, which narrows the ground state's gap by 0.26 eV.", "As the Fermi level rises through the gap, the defect's charge goes from +1 to −1. (+1/−1) lies 0.13 eV above the valence-band top and 2.02 eV below the conduction-band bottom. It takes more than one electron at once, but there the charge 0 lies 0.00 eV higher, so near that a negative U isn't shown.", "Counting from the valence-band top, the study from r²SCAN+rVV10's energies, in the same gap, has (0/−1) shallow, about 0.095 eV from the valence-band top by a hydrogen-like model.", "At a charge of −1, it has 2 Mg at 2.03 Å and 2 Cd at 2.21 Å, where Te had 2 Mg at 2.78 Å and 2 Cd at 2.83 Å, and 2 Mg atoms have moved 0.7 Å towards the defect's site. At a charge of +1, it has 2 Mg at 2.07 Å, 1 Te at 2.15 Å and 1 Cd at 2.29 Å, where Te had 2 Mg at 2.78 Å and 2 Cd at 2.83 Å (of which 1 Cd is now 4.79 Å away), and lies 1.3 Å off the site, and one Te atom has moved 1.2 Å towards the defect's site.", "These further numbers aren't settled. Another state at a charge of 0 isn't counted, since some of the charge is in a band. If it is counted, then by HSE06's own states, at +1, 0 and −1, (+1/0) lies 0.04 eV above the valence-band top, and (0/−1) lies 0.22 eV above the valence-band top. The energy of so spread a hole depends on the cell. At its one k-point, the perfect crystal's highest filled level lies 0.07 eV below the valence-band top, and the hole gains up to 0.08 eV by exchange with itself."]}, "run_times": {"this_property": ["Our DFT code, r²SCAN single point, 2 runs (12 atoms): 16 s (3×3×3 k-mesh) and 43 s (96 k-points) on 4 vCPUs (Intel Xeon 6975P-C).", "Our DFT code, r²SCAN single point with band energies, 3 runs (12 atoms): from 18 s (3×3×3 k-mesh, bands at 5 k-points) to 40 s (3×3×3 k-mesh, bands at 80 k-points) on 4 vCPUs, summing to 88 s.", "Our DFT code, HSE06 single point (12 atoms, 3×3×3 k-mesh): 2.4 min on 16 vCPUs (AMD EPYC).", "Our DFT code, r²SCAN DFPT Γ-point phonons, permittivity and Born charges with their ground state (12 atoms, 36 k-points, 180-point k-mesh for the density and further k-points of its own for the field's response): 11 s on one H100 GPU.", "pydefect, finite-size charge corrections, 13 runs: 2 to 3 s each on 4 vCPUs (AMD EPYC), summing to 32 s.", "Its runs, timed or not, include those on the perfect crystal, and the semilocal search for the defect's structures."]}}